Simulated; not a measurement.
{"formula": "Cu2HgSiSe4", "space_group": "Pmn2_1", "property": "point defect", "of": {"defect": "N on Se's site", "site": ["Se", "2a", 0, 0.2886, 0.8426]}, "method": {"name": "r²SCAN supercell at one k-point, searched from several starting structures in PBEsol, corrected for its size, and set against HSE06's band edges", "program": "VASP 6.6.1, with our DFT code for the band edges and the permittivity, and pydefect 0.10.1 for the correction", "known_error": "Twenty-four acceptors' levels were 0.26 eV from measured ones on average, and mostly too deep; formation energies were 0.5 eV off for Schottky and Frenkel pairs, nearly all in halides, and a like calculation of neutral oxygen vacancies was 0.8 eV off."}, "notes": ["N₂ is taken as no richer than at 1000 K and 1 bar, and all else is at 0 K.", "Only the nearest neighbours are listed, so longer bonds may be left out.", "The remaining notes are on the crystal's structure and ground state.", "The ground state's two gaps alone don't show whether spin–orbit coupling has inverted the bands.", "r²SCAN puts Cu's and Ag's filled d levels too high, so such a compound's gap is typically 0.6 to 1.1 eV too narrow, and can close."], "caution": "Some of these results are doubtful; see the notes after them.", "structure": {"cell": {"a": 8.035, "b": 6.81, "c": 6.589}, "sites": [["Cu", "4b", 0.2517, 0.1738, 0], ["Hg", "2a", 0, 0.6493, 0.002], ["Si", "2a", 0, 0.3214, 0.4939], ["Se", "2a", 0, 0.2886, 0.8426], ["Se", "2a", 0, 0.6492, 0.4066], ["Se", "4b", 0.2268, 0.1574, 0.3642]], "relaxed_in": "r²SCAN", "starting_structure": "a calculated one from the Materials Project"}, "values": {"host_band_gap_eV": 1.05, "stable_charges": [0, -1], "transition_levels": [{"charges": "0/-1", "above_valence_band_eV": 0.04, "below_conduction_band_eV": 1.01, "kind": "shallow acceptor"}], "formation_energy_with_fermi_level_at_valence_band_top_eV": {"0": 3.31, "-1": 3.35}, "formation_energy_with_fermi_level_in_mid_gap_eV": 2.82, "growth_for_these_energies": {"favours_the_defect": "most", "chemical_potentials_from_elements_at_0_K_eV": {"N": -1.78, "Se": -0.52}, "in_equilibrium_with": ["elemental Hg", "solid Cu₃SiSe₄ from OQMD", "solid HgSe from the Materials Project", "solid Si₃N₄ from the Materials Project"]}}, "ground_state": {"method": "r²SCAN", "program": "our DFT code", "energy_above_hull_meV_per_atom": 0, "magnetic_order": "none"}, "notes_on_the_results": {"notes": ["Charges from +1 to −1 were calculated, in a supercell of 48 atoms whose images lie 9.5 Å apart. There, at one mean-value k-point, away from Γ, VASP relaxed nine defect structures with PBEsol, and then, with r²SCAN, the best at each charge that the defect held. A relaxation stops, often at its first step in the second functional, once it is predicted to gain under 4 meV more in the first or 8 meV in the second, and that gain is counted. One that runs out of steps may have up to 50 meV left. The size correction (after Kumagai and Oba) uses a static permittivity of 11.8 to 17.4 by axis, from our DFT code's perturbation theory with r²SCAN. That functional gives this crystal a direct gap of only 0.30 eV, so the permittivity is a rough one, from a coarse k-mesh that avoids the points of high symmetry. Of three sites it is on the one that is lowest at a charge of −1, by 0.12 and 0.13 eV in PBEsol. Its other charges were started only there, and on another site its levels may differ.", "Aligned by the mean electrostatic potential, HSE06's valence-band top lies 0.58 eV below r²SCAN's, and its conduction-band bottom 0.15 eV above r²SCAN's, whose gap is 0.31 eV with the supercell's settings. These values leave out spin–orbit coupling, which narrows the ground state's gap by 0.02 eV. Unless it is said below, a deep level stays put while those edges move, so its depth changes by that edge's shift.", "The level (0/−1) is shallow: no deeper state of its hole was found by a search that began in PBEsol, and a hydrogen-like model with a calculated band mass of 0.55 free-electron masses binds it by roughly 0.037 eV.", "At a charge of −1, it has 1 Si at 1.68 Å, 2 Cu at 1.97 Å and 1 Hg at 2.30 Å, where Se had 1 Si at 2.31 Å, 2 Cu at 2.40 Å and 1 Hg at 2.67 Å, and lies 0.3 Å off the site.", "With the Fermi level at the valence-band top, the formation energy is 3.68 eV at a charge of +1. By these runs that charge is never stable, and in a larger cell the defect may not keep it."]}, "run_times": {"this_property": ["Our DFT code, HSE06 single point with band energies (16 atoms, 54 k-points, bands at 1 k-point): 3.5 min on 16 vCPUs (AMD EPYC).", "Our DFT code, r²SCAN single point with band energies (16 atoms, 54 k-points, bands at 4 k-points): 27 s on 4 vCPUs (AMD EPYC).", "Our DFT code, r²SCAN DFPT permittivity and Born charges with their ground state (16 atoms, 36 k-points): 6.0 min on 16 vCPUs (AMD EPYC).", "Our DFT code, r²SCAN DFPT Γ-point phonons with their ground state (16 atoms, 36 k-points): 62 min on 16 vCPUs (AMD EPYC).", "pydefect, finite-size charge corrections, 8 runs: 2 s each on 4 vCPUs (Intel Xeon), summing to 16 s.", "Its runs, timed or not, include those on the perfect crystal, and any on an element, but not those behind its hull of competing phases."]}}